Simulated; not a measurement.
{"formula": "CrNbO4", "space_group": "C2/m", "property": "band gap", "method": {"name": "HSE06, without phonons or spin–orbit coupling", "program": "dft", "known_error": "In our tests on 44 magnetic insulators of 3d metals, HSE06 missed the measured gap, mostly an edge of absorption, by 0.7 eV on average, and was usually too wide."}, "notes": ["Whether the gap is direct is judged in the zone of the magnetic cell, which is twice as large as the crystal's primitive cell and folds its bands.", "Excitations within a partly filled d shell can absorb light far below this gap.", "The remaining notes are on the crystal's structure and ground state.", "r²SCAN+U can choose the wrong magnetic order, or give one to a crystal that really has none."], "structure": {"cell": {"a": 12.337, "b": 3.871, "c": 6.605, "beta": 107.78}, "sites": [["Cr", "4i", 0.204, 0, 0.32], ["Nb", "4i", 0.1044, 0, 0.7305], ["O", "4i", 0.0545, 0, 0.3624], ["O", "4i", 0.1423, 0, 0.0143], ["O", "4i", 0.2606, 0, 0.643], ["O", "4i", 0.3631, 0, 0.3008]], "relaxed_in": "r²SCAN+U (U = 1 eV on Cr)", "starting_structure": "a calculated one from the Open Quantum Materials Database"}, "values": {"band_gap_eV": 3.66, "gap_type": "direct", "least_direct_gap_eV": 3.66, "sizes_of_the_largest_moments_within_atomic_spheres_μB": {"Cr": 2.41}}, "measured": ["Measured on CrNbO4 (alloy, P42/mnm): band gap 2.39 eV (UV-vis diffuse reflectance)."], "ground_state": {"method": "r²SCAN+U", "program": "dft", "energy_above_hull_meV_per_atom": 0, "band_gap_eV": 2.49, "magnetic_order": "antiferromagnetic"}, "run_times": {"this_property": ["HSE06 single point with band energies (24 atoms, 36 k-points, bands at 6 k-points, spin-polarised): 61 s on 16 vCPUs (AMD EPYC)."]}}